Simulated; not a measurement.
{"formula": "Na2Cu2CrSe4", "space_group": "C2/m", "property": "band gap", "method": {"name": "HSE06, without phonons or spin–orbit coupling", "program": "dft", "known_error": "In our tests HSE06 left no gap in two magnets that are measured to have one of about 1 eV or more."}, "notes": ["The calculation keeps the crystal's symmetry, so it could miss a gap that needs orbitals or charges to order, or atoms to pair.", "The remaining notes are on the crystal's structure and ground state.", "r²SCAN can give a metal moments that are too large, or that the real one lacks, and can choose the wrong order."], "caution": "The crystal's structure or ground state is in some doubt; see the notes after the results.", "structure": {"cell": {"a": 14.203, "b": 3.751, "c": 7.254, "beta": 112.12}, "sites": [["Na", "4i", 0.1308, 0, 0.5602], ["Cu", "4i", 0.3135, 0, 0.0156], ["Cr", "2a", 0, 0, 0], ["Se", "4i", 0.198, 0, 0.2], ["Se", "4i", 0.4894, 0, 0.2361]], "relaxed_in": "r²SCAN", "starting_structure": "a calculated one from the Alexandria database"}, "values": {"band_gap_eV": 0.0}, "ground_state": {"method": "r²SCAN", "program": "dft", "energy_above_hull_meV_per_atom": 37, "band_gap_eV": 0.0, "magnetic_order": "ferromagnetic", "kind_of_order_is_decided_in_this_method": false}, "notes_on_the_results": {"notes": ["Neither spin has a gap at the Fermi level in HSE06.", "The remaining notes are on the crystal's structure and ground state.", "The magnetic order is undecided, since the lowest states are too close to rank with confidence."]}, "run_times": {"this_property": ["HSE06 single point with band energies, 2 runs (9 atoms, 80 k-points, bands at 8 k-points, spin-polarised): 33 s to 1.9 min each on 16 vCPUs.", "PBEsol+U single point, 6 runs (9 atoms, 16 k-points, spin-polarised): 7 to 9 s each on 4 vCPUs (Intel Xeon), summing to 48 s.", "PBEsol+U search for the lowest filling of the orbitals (9 atoms, 16 k-points, spin-polarised, light settings): 9 s on 4 vCPUs (Intel Xeon).", "Together these used 43 vCPU-minutes."]}}